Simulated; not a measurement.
{"formula": "AgInCl5", "space_group": "C2/c", "property": "magnetic ground state among collinear orders", "method": {"name": "r²SCAN+rVV10", "program": "dft", "known_error": "On insulators without a U in our tests, it told rightly whether a magnet has a net moment or is an antiferromagnet in 124 of 135, missed measured ordered moments by 0.4 μB on average, and gave an order to 9 of 22 that really have none. Its competing phases and elements may have used any of our builds. Put on one zero, their energies agreed within 0.13 meV per atom in nine of ten, but about one magnetic run in fifty ended in another state."}, "notes": ["The moments are spins alone, and a site's is that within a sphere whose radius is about 0.4 of its atom's shortest bond.", "A label such as Cl2 counts that element's sites, in the structure's order.", "Without a U, the gap in r²SCAN+rVV10 of a compound with moments on an open d shell can be several times too narrow."], "caution": "Some of these results are doubtful; see the notes after them.", "values": {"magnetic_order": "antiferromagnetic", "kind_of_order_is_decided_in_this_method": true, "net_moment_μB_per_formula_unit": 0.0, "site_moments_μB": {"Ag": [0.36, -0.36], "Cl2": [0.12, -0.12], "Cl3": [0.11, -0.11]}, "list_of_orders": [{"order": "the ground state's order (spins opposed in all of the Ag–Ag pairs at 4.65 Å, none at 6.89 Å and none at 6.92 Å)", "energy_meV_per_magnetic_atom": -7.0}, {"order": "spins opposed in none of the Ag–Ag pairs at 4.65 Å, all at 6.89 Å and half at 6.92 Å", "energy_meV_per_magnetic_atom": -6.9}, {"order": "spins opposed in all of the Ag–Ag pairs at 4.65 Å, none at 6.89 Å and all at 6.92 Å", "energy_meV_per_magnetic_atom": -6.3}, {"order": "spins opposed in half of the Ag–Ag pairs at 4.65 Å, all at 6.89 Å and half at 6.92 Å", "energy_meV_per_magnetic_atom": -4.4}, {"order": "parallel spins", "energy_meV_per_magnetic_atom": 0}]}, "structure": {"cell": {"a": 6.891, "b": 12.016, "c": 9.599, "beta": 114.37}, "sites": [["Ag", "4e", 0, 0.2251, 0.25], ["In", "4c", 0.25, 0.25, 0], ["Cl", "4e", 0, 0.8399, 0.25], ["Cl", "8f", -0.0344, 0.3578, 0.0463], ["Cl", "8f", 0.1685, 0.0932, 0.1384]], "relaxed_in": "r²SCAN+rVV10", "starting_structure": "a calculated one from the Alexandria database"}, "ground_state": {"method": "r²SCAN+rVV10", "program": "dft", "energy_above_hull_meV_per_atom": 61}, "notes_on_the_results": {"notes": ["By their coarse meshes of k-points, the list's energies can be several meV off.", "Spins are opposed in all of the Ag–Ag pairs at 4.65 Å. The spins form alternating (001) layers, 4.4 Å apart.", "This is the lowest state found from 16 collinear starts. The list's distances and energies, per Ag, are from rougher runs with fewer k-points, on the structure relaxed from parallel spins. With the two compared states relaxed and with the full k-points, this state lies 7.2 meV per Ag below parallel spins. The list leaves out further states, from −4.0 up."]}}